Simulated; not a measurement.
{"formula": "Ba2SrZn2Ga2", "space_group": "R-3m", "property": "orbital make-up of the electronic states", "method": {"name": "r²SCAN+rVV10, with Löwdin's projections of the states", "program": "our DFT code", "known_error": "In our tests on 61 crystals, our DFT code and VASP agreed within 0.05 eV on a centre and 1 point on a share nine times in ten, but another choice of orbitals often changes a share by 10 to 60% of itself, and typically moves a centre by 0.1 eV, or by 0.3 for an early metal's d and 0.7 for a metal's p."}, "notes": ["Our DFT code projects the states on free atoms' orbitals, made orthogonal by Löwdin's method, and our own script averages over energy, so counts and shares are approximate.", "A shell's centre is the mean energy of the middle 80% of its filled states, over all its element's atoms, and its marks are the means around their 10% and 90% points. Its count includes its share of the bonds, so a formally empty shell has one too.", "In our tests against measurement (in arXiv:1505.05245 and arXiv:2007.11150), r²SCAN put the d states of Zn and Cd 1.6 to 3.2 eV too high.", "Energies are from the Fermi level, and states are counted down to −17 eV. A shell may have gaps between its marks, so its centre is a mean and needn't be a level. Weight in a distant band can pull a mark far out, and the centre too.", "Densities of states are of both spins, and are converged to about 5%, except beside narrow peaks and in dips. Those at the Fermi level are averaged over about 0.1 eV, so beside a steep edge they take in its tail.", "The rest of the states lies in shells that aren't named, such as most elements' outer s, or in no orbital, as between the atoms. Most metals' empty p shells aren't projected on, so their neighbours' counts and shares take in part of that weight.", "The empty d shells of Ba and Sr are projected on for the shares, and not for the counts.", "The d shells of Ba and Sr are wide enough to take in part of the neighbours' states, so their weight at the Fermi level can be too high.", "These states are calculated without spin–orbit coupling, which would split Ba 5p.", "The remaining notes are on the crystal's structure and ground state.", "r²SCAN+rVV10 can give a metal moments that are too large, or that the real one lacks, and can choose the wrong order."], "caution": "The crystal's structure or ground state is in some doubt; see the notes after the results.", "structure": {"cell": {"a": 4.567, "c": 37.383}, "sites": [["Ba", "6c", 0, 0, 0.1131], ["Sr", "3a", 0, 0, 0], ["Zn", "6c", 0, 0, 0.387], ["Ga", "6c", 0, 0, 0.2775]], "relaxed_in": "r²SCAN+rVV10", "starting_structure": "a calculated one from the Alexandria database"}, "values": {"filled_shells": {"Ba 5p": {"electrons_per_atom": 6.0, "centre_eV": -14.27, "lower_mark_eV": -14.5, "upper_mark_eV": -14.1}, "Zn 3d": {"electrons_per_atom": 10.0, "centre_eV": -7.3, "lower_mark_eV": -7.5, "upper_mark_eV": -7.1}, "Ga 4s": {"electrons_per_atom": 1.6, "centre_eV": -5.95, "lower_mark_eV": -7.7, "upper_mark_eV": -2.6}, "Ga 4p": {"electrons_per_atom": 3.5, "centre_eV": -1.53, "lower_mark_eV": -4.7, "upper_mark_eV": -0.3}}, "states_at_the_fermi_level_per_eV_per_atom": 0.53, "mean_states_per_eV_per_atom_in_ranges_from_the_fermi_level": {"−1.5 to 0 eV": 0.66, "−0.3 to 0 eV": 0.45, "0 to 0.3 eV": 0.65, "0 to 1.5 eV": 0.8}, "shares_at_the_fermi_level_percent": {"Ga 4p": 40, "Ba 5d": 32, "Sr 4d": 12, "Ga 4s": 1, "Zn 3d": 1, "the rest": 15}, "states_at_the_fermi_level_per_eV_per_atom_of_its_element": {"Ba 5d": 0.59, "Sr 4d": 0.43, "Zn 3d": 0.012, "Ga 4s": 0.015, "Ga 4p": 0.74}}, "ground_state": {"method": "r²SCAN+rVV10", "program": "our DFT code", "energy_above_hull_meV_per_atom": 24, "magnetic_order": "ferromagnetic", "kind_of_order_is_decided_in_this_method": false}, "notes_on_the_results": {"notes": ["Within 1.5 eV of the Fermi level the density of states, per eV and atom and averaged over about 0.1 eV, is highest (1.26) at +0.80 eV. It stays above half of that from +0.48 to +1.43 eV. Within 1.5 eV of the Fermi level it is lowest (0.42) at −0.15 eV.", "The remaining notes are on the crystal's structure and ground state.", "The magnetic order is undecided, since no order with opposed spins was tried."]}, "run_times": {"this_property": ["Our DFT code, r²SCAN+rVV10 single point with density of states, 4 runs (7 atoms, 9×9×9 k-mesh, 17×17×17 k-mesh for the density of states, spin-polarised): 2.7 to 4.8 min each on 16 vCPUs (AMD EPYC), summing to 15 min.", "Of these, the runs added for the analysis of the shells (methods run: r²SCAN+rVV10) used 2.0 vCPU-hours.", "Of these, the runs added for the analysis of the Fermi level (methods run: r²SCAN+rVV10) used 2.0 vCPU-hours.", "A calculation may also rest on runs that weren't added for it."]}}